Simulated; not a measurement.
{"formula": "K2SO4", "space_group": "Pnma", "property": "relaxed structure and ground state", "method": {"name": "BLYP", "program": "dft", "in_general": "The crystal is relaxed with density functional theory in a plane-wave PAW code, using BLYP, a GGA functional, with spin. DFT starts from a learned potential's guess (PET-MAD or PET-OMat) where that lies near the starting structure, and from the starting structure too where the guess goes far. A few collinear magnetic orders are tried wherever a moment survives, and the relaxation keeps the starting symmetry unless such an order lowers it. All this is at 0 K, for perfectly ordered crystals, without zero-point energy, spin–orbit coupling, a Hubbard U or long-range dispersion forces."}, "values": {"volume_Å3_per_atom": 17.04, "density_g_per_cm3": 2.43, "formation_energy_eV_per_atom": -1.833, "band_gap_eV": 4.97, "least_direct_gap_eV": 4.97, "magnetic_order": "none"}, "structure": {"cell": {"a": 7.679, "b": 5.984, "c": 10.382}, "sites": [["K", "4c", -0.0042, 0.25, 0.2049], ["K", "4c", 0.3217, 0.25, 0.9215], ["S", "4c", 0.2738, 0.25, 0.5858], ["O", "4c", 0.1863, 0.25, 0.455], ["O", "4c", 0.4673, 0.25, 0.5702], ["O", "8d", 0.2175, 0.0441, 0.6586]], "relaxed_in": "BLYP", "starting_structure": "a measured one from the Crystallography Open Database", "before_relaxation": {"space_group": "Pnma", "cell": {"a": 7.478, "b": 5.77, "c": 10.071}, "sites": [["K", "4c", 0.0109, 0.25, 0.2045], ["K", "4c", 0.326, 0.25, 0.9106], ["S", "4c", 0.267, 0.25, 0.5801], ["O", "4c", 0.2024, 0.25, 0.4415], ["O", "4c", 0.4632, 0.25, 0.5838], ["O", "8d", 0.1983, 0.0412, 0.6478]]}}, "measured": ["Measured at 296 K: a = 7.478 Å, b = 5.770 Å and c = 10.071 Å (Ojima et al., Acta Crystallographica B, 1995; COD 2101318). The relaxed volume is 9.8% larger. In the measured cell, the relaxed fractional coordinates put every atom within 0.19 Å of its measured place."], "notes_on_the_results": {"notes": ["Relaxed K₂SO₄: space group Pnma, 28 atoms in the primitive cell, 17.04 Å³ per atom, 2.43 g/cm³", "Neighbours: K1 has 9 O at 2.79 to 3.31 Å. K2 has 10 O at 2.72 to 3.38 Å [1 more O at 3.81 Å]. S has 4 O (1 at 1.49 and 3 at 1.51 Å). O1 has 1 S at 1.51 Å and 5 K at 2.90 to 3.08 Å. O2 has 1 S at 1.49 Å and 4 K (1 at 2.72, 1 at 2.87 and 2 at 3.31 Å). O3 has 1 S at 1.51 Å and 5 K at 2.79 to 3.38 Å. The shortest K–S distance is 3.47 Å and K–K 3.86 Å.", "Formation energy: −1.833 eV per atom, from bcc K (space group Im-3m), orthorhombic S₈ (space group Fddd) and O₂ molecules.", "Magnetism: no moments survive from a start with parallel spins.", "Band gap (BLYP): 4.97 eV, direct, at Γ."]}, "run_times": {"this_calculation": ["BLYP single point, 2 runs (28 atoms): 15 s (80 k-points) and 61 s (24 k-points, spin-polarised) on 4 vCPUs.", "BLYP relaxation (28 atoms, 24 k-points, 16 steps): 2.0 min on 4 vCPUs (AMD EPYC).", "BLYP single point with band energies (28 atoms, 24 k-points, bands at 57 k-points): 10 s on 16 vCPUs (AMD EPYC).", "BLYP single point with band energies (28 atoms, 24 k-points, bands at 4 k-points): 34 s on 4 vCPUs (Intel Xeon).", "Together these used 18 vCPU-minutes."]}}